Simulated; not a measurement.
{"formula": "C14H13BrF4N2O", "space_group": "P-1", "property": "relaxed structure and formation energy", "method": {"name": "r²SCAN+rVV10", "program": "dft", "known_error": "On molecular and organic crystals with hydrogen in our tests, none with a Hubbard U, it put 14 formation energies 0.1 eV per atom below their measured enthalpies, and made volumes 5% too small, on average. Its competing phases and elements may have used any of our builds. Put on one zero, their energies agreed within 0.13 meV per atom in nine of ten, but about one magnetic run in fifty ended in another state."}, "notes": ["The hull is built from a list of measured and predicted phases of these elements, in the same method. Most of those were relaxed by a learned potential and then loosely by DFT, which in a few left the potential's cell as it was.", "The formation energy leaves out zero-point energy, which matters with so much hydrogen.", "The cohesive energy is relative to free atoms, and not to free molecules.", "An organic compound can lie far above the hull and still keep, since its bonds change only over high barriers.", "The groups are judged by their atoms' distances, and leave out bonds to metals.", "A label such as C1 counts that element's sites, in the structure's order.", "The formation energy is relative to graphite, H₂ molecules, O₂ molecules, N₂ molecules, solid Br₂ and F₂ molecules.", "Our list of phases has no other structure of this formula, so none was compared.", "In a crystal of molecules, the gap in r²SCAN+rVV10 was typically 35 to 45% narrower than by G₀W₀ in our tests."], "values": {"formation_energy_eV_per_atom": -0.336, "energy_above_hull_meV_per_atom": 331, "cohesive_energy_eV_per_atom": 4.79, "band_gap_eV": 3.11, "gap_is_direct": false, "least_direct_gap_eV": 3.12, "density_g_per_cm3": 1.82, "volume_Å3_per_atom": 9.96, "magnetic_order": "none", "covalent_groups_of_non_metals_per_formula_unit": {"C6HBrF4O": 1, "C8H12N2": 1}, "dimensions_of_bonding": 0, "is_polar": false, "nearest_neighbours_Å": {"H–O": 1.04, "C–H": 1.09, "C–F": 1.33, "C–N": 1.33, "C–O": 1.33, "C–C": 1.38, "C–Br": 1.88}, "neighbours": {"C1, C2, C10 and C11": "1 F at 1.33 to 1.34 Å and 2 C at 1.38 to 1.40 Å", "C3": "1 O at 1.33 Å and 2 C at 1.40 Å", "C4, C5, C8 and C13": "3 H at 1.09 to 1.10 Å and 1 C at 1.49 Å", "C6, C7, C12 and C14": "1 N at 1.33 to 1.34 Å and 2 C at 1.40 to 1.49 Å", "C9": "2 C at 1.39 Å (117° apart) and 1 Br at 1.88 Å", "H1, H2, H3, H4, H6, H7, H8, H9, H10, H11, H12 and H13": "1 C at 1.09 to 1.10 Å", "H5": "1 O at 1.04 Å, facing 1 N at 1.60 Å (O–H···N 166°)", "O": "1 H at 1.04 Å and 1 C at 1.33 Å", "N1 and N2": "2 C at 1.33 to 1.34 Å (120° apart)", "Br": "1 C at 1.88 Å", "F1, F2, F3 and F4": "1 C at 1.33 to 1.34 Å"}, "lowest_mixture_of_other_formulas": [{"formula": "C", "share_of_atoms": 0.4}, {"formula": "NH4Br", "space_group": "P-43m", "share_of_atoms": 0.171, "formation_energy_eV_per_atom": -0.6, "structure_is_from": "the Materials Project"}, {"formula": "NH4(HF)3F", "space_group": "R3c", "share_of_atoms": 0.171, "formation_energy_eV_per_atom": -1.365, "structure_is_from": "the Materials Project"}, {"formula": "(H3O)F", "space_group": "Pnma", "share_of_atoms": 0.143, "formation_energy_eV_per_atom": -1.363, "structure_is_from": "the Materials Project"}, {"formula": "NH4HF2", "space_group": "Pmna", "share_of_atoms": 0.114, "formation_energy_eV_per_atom": -1.183, "structure_is_from": "the Materials Project"}], "energy_above_that_mixture_meV_per_atom": 331}, "structure": {"cell": {"a": 4.481, "b": 11.971, "c": 13.24, "alpha": 81.87, "beta": 82.57, "gamma": 88.81}, "sites": [["C", "2i", 0.0404, 0.3647, 0.2673], ["C", "2i", 0.0524, 0.656, 0.824], ["C", "2i", 0.0685, 0.697, 0.6378], ["C", "2i", 0.1144, 0.0794, 0.636], ["C", "2i", 0.09, 0.9669, 0.1386], ["C", "2i", 0.1077, 0.8468, 0.3111], ["C", "2i", 0.2126, 0.8707, 0.2057], ["C", "2i", 0.2396, 0.3549, 0.8343], ["C", "2i", 0.2586, 0.7408, 0.8254], ["C", "2i", 0.2776, 0.7811, 0.6404], ["C", "2i", 0.3701, 0.8021, 0.7317], ["C", "2i", 0.4211, 0.6901, 0.3238], ["C", "2i", 0.4775, 0.4087, 0.607], ["C", "2i", 0.4701, 0.2841, 0.7808], ["H", "2i", -0.0197, 1.0047, 0.3605], ["H", "2i", 0.0504, 0.3757, 0.7908], ["H", "2i", 0.1326, 0.0548, 0.8787], ["H", "2i", 0.0643, 0.0429, 0.1755], ["H", "2i", 0.079, 0.7155, 0.4847], ["H", "2i", 0.1739, 0.1144, 0.5558], ["H", "2i", 0.1552, 0.3108, 0.9098], ["H", "2i", 0.2375, 0.9851, 0.0663], ["H", "2i", 0.2979, 0.456, 0.6453], ["H", "2i", 0.3192, 0.0685, 0.6731], ["H", "2i", 0.3384, 0.4346, 0.845], ["H", "2i", 0.3343, 0.5339, 0.4211], ["H", "2i", 0.3989, 0.3804, 0.5402], ["O", "2i", 0.0322, 0.3257, 0.4471], ["N", "2i", 0.2126, 0.7566, 0.3672], ["N", "2i", 0.4224, 0.8055, 0.1624], ["Br", "2i", 0.3704, 0.774, 0.9499], ["F", "2i", 0.0596, 0.4078, 0.0891], ["F", "2i", 0.2429, 0.4463, 0.2648], ["F", "2i", 0.3865, 0.8448, 0.5521], ["F", "2i", 0.4294, 0.1154, 0.2723]], "relaxed_in": "r²SCAN+rVV10", "before_relaxation": {"source": "a measured one from the Crystallography Open Database", "space_group": "P-1", "cell": {"a": 4.418, "b": 12.588, "c": 13.427, "alpha": 80.83, "beta": 82.67, "gamma": 87.81}, "sites": [["C", "2i", 0.0258, 0.3579, 0.2701], ["C", "2i", 0.0603, 0.6627, 0.8197], ["C", "2i", 0.079, 0.7034, 0.6364], ["C", "2i", 0.0879, 0.085, 0.6375], ["C", "2i", 0.1108, 0.9602, 0.1379], ["C", "2i", 0.1314, 0.8429, 0.3092], ["C", "2i", 0.2306, 0.8649, 0.2048], ["C", "2i", 0.2452, 0.3599, 0.8359], ["C", "2i", 0.2531, 0.7448, 0.8219], ["C", "2i", 0.2736, 0.7852, 0.6404], ["C", "2i", 0.3609, 0.8056, 0.7296], ["C", "2i", 0.4393, 0.6902, 0.3215], ["C", "2i", 0.4497, 0.4062, 0.6115], ["C", "2i", 0.4627, 0.2876, 0.7828], ["H", "2i", 0.0096, 0.9836, 0.3626], ["H", "2i", 0.069, 0.3768, 0.7983], ["H", "2i", 0.0892, 0.0565, 0.8793], ["H", "2i", 0.0905, 0.0224, 0.174], ["H", "2i", 0.102, 0.724, 0.495], ["H", "2i", 0.1472, 0.1195, 0.5673], ["H", "2i", 0.176, 0.3238, 0.9048], ["H", "2i", 0.2529, 0.9768, 0.0755], ["H", "2i", 0.2552, 0.4321, 0.6437], ["H", "2i", 0.2697, 0.072, 0.6729], ["H", "2i", 0.3476, 0.4266, 0.8396], ["H", "2i", 0.3994, 0.5367, 0.3988], ["H", "2i", 0.4207, 0.3865, 0.5457], ["O", "2i", 0.0184, 0.3194, 0.4474], ["N", "2i", 0.2384, 0.7551, 0.3657], ["N", "2i", 0.4306, 0.7996, 0.1606], ["Br", "2i", 0.3622, 0.7754, 0.9447], ["F", "2i", 0.0457, 0.4009, 0.0943], ["F", "2i", 0.218, 0.4386, 0.2688], ["F", "2i", 0.3795, 0.8486, 0.5526], ["F", "2i", 0.4474, 0.1134, 0.2731]]}}, "measured": ["Measured at 120 K: a = 4.418 Å, b = 12.588 Å, c = 13.427 Å, α = 80.83°, β = 82.67° and γ = 87.81° (IUCrJ, 2015; COD 1556789). The relaxed volume is 4.6% smaller. In the measured cell, the relaxed fractional coordinates put every atom but H within 0.15 Å of its measured place, and every H within 0.39 Å. A measured place of H is often rough, above all where it was found with X-rays, which hardly see H and put it too near the atom that it is bonded to."], "notes_on_the_results": {"notes": ["DFT reaches this structure both by itself and after a learned potential has taken the relaxation's first steps. No distortion of lower symmetry was looked for, except any that an order of spins or orbitals brings, so the crystal may be unstable against one.", "The strongest bonds, judged by their lengths, form separate C₈H₁₂N₂ and C₆HOBrF₄ groups, and the shortest contact between those is H–N at 1.60 Å. Between atoms other than H it is O–N at 2.62 Å.", "No moments survive from a start with parallel spins.", "The band gap is indirect, from the zone-boundary point k = (0.5, 0.5, 0) to the zone-boundary point k = (0.5, 0, 0.5). The least direct gap lies at the zone-boundary point k = (0.5, 0, 0.5). Here k is in the reciprocal axes of the conventional cell."]}, "run_times": {"relaxation_and_ground_state": ["The learned potential PET-MAD, first guess at the structure, which DFT may not use (70 atoms): 29 s on 4 vCPUs (Intel Xeon).", "r²SCAN+rVV10 single point, 2 runs (70 atoms, 16 k-points, spin-polarised): 18 to 21 s each on 16 vCPUs (AMD EPYC).", "r²SCAN+rVV10 relaxation, 5 runs (70 atoms): from 17 s (16 k-points, 2 steps) to 61 s (16 k-points, 16 steps) on 16 vCPUs, summing to 2.3 min.", "r²SCAN+rVV10 single point with band energies, 2 runs (70 atoms, 16 k-points): 24 s (bands at 45 k-points) and 34 s (bands at 96 k-points) on 16 vCPUs (AMD EPYC).", "Together these used 64 vCPU-minutes."]}}